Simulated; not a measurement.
{"material": "amorphous SiO₂/largely crystalline HfO₂ with an oxide layer of 75% Sc and 25% Zr", "family": "dipole layers between amorphous silica and largely crystalline hafnia", "design": {"dopant": "Sc", "codopant": "Zr", "share": 25}, "added_cations_1e14_per_cm2": {"Sc": 5.44, "Zr": 1.81}, "method": "Learned potentials made this structure. NEP89 quenched the two films, and PET-MAD relaxed them, and then, with every mass set to 25 u, melted the middle of the stack at 5000 K, held it at 3200 K for 4.5 ps, cooled it to 1400 K in 9 ps and then to 100 K, and relaxed it. r²SCAN at 500 eV (PAW, Γ point, dipole correction) then relaxed it for up to 12 steps, towards 0.12 eV/Å. Atoms tagged 0 stayed where the potentials put them, and those tagged 2 moved as one body. The undoped stacks' and crystalline oxides' values were calculated beforehand in the DFT code, with the same PAW files. A threshold shift is the vacuum step of a blank, which is the same stack with a layer of HfO₂, less this stack's.", "check_against_measurements": "This method missed its check: for six elements, differences between mean shifts were 0.32 V off, where 0.25 was allowed and predicting no change gives 0.44. That supports a large change's direction, and not its size. The other quantities are unchecked. Measured with Sc alone, in other stacks: −0.05 V for a whole film of its oxide, with fixed charge taken out (Adachi et al., ECS Transactions 11(4), 157, 2007). No measured shift was compared for Zr.", "limits": "There is no silicon channel, gate metal or fixed charge, and the layer was put at the interface by hand. The potentials have no explicit long-range electrostatics. PET-MAD's energies favour large dipoles more than r²SCAN's do, so it probably exaggerates differences between layers. The slab's free faces can set its gap. The melt's height is fixed by an assumed volume for each oxide, which the added thickness mostly repeats.", "note": "This is one small glass. Its step scatters from glass to glass by 0.6 to 1.2 V, depending on the layer, so only the mean of many is a prediction. A state's shares are as the DFT code divides it among the atoms, and another division would give other shares.", "zero_of_the_shifts": "The blank only adds HfO₂ to HfO₂, which should shift nothing, yet its vacuum step lies 0.26 ± 0.05 V from that of the stack with no layer, for an unknown cause. So the zero of these shifts is unsure by about that much, and those from the blank were mostly more negative than the measured ones. This layer's mean shift is negative from the blank and positive from the stack with no layer, so the calculation doesn't show which way it moves a threshold.", "threshold_shift_of_all_cells_V": {"mean": -0.124, "standard_error": 0.065, "cells": 127, "mean_from_the_stack_with_no_layer": 0.14}, "r2SCAN": {"vacuum_step_hafnia_less_silica_eV": -0.371, "slab_gap_eV": 4.162, "highest_filled_state_shares": {"O": 0.95, "Si": 0.0, "Hf": 0.05, "Sc": 0.0, "Zr": 0.0}, "lowest_empty_state_shares": {"O": 0.45, "Si": 0.06, "Hf": 0.09, "Sc": 0.25, "Zr": 0.15}, "threshold_shift_V": -0.403, "largest_force_left_eV_per_angstrom": 0.068, "dopants": {"Sc": {"effective_coordination_number": 4.53, "oxygen_bond_angstrom": 2.031, "share_of_its_oxygens_on_Si": 0.43, "share_of_its_oxygens_on_Hf": 0.57}, "Zr": {"effective_coordination_number": 5.21, "oxygen_bond_angstrom": 2.066, "share_of_its_oxygens_on_Si": 0.1, "share_of_its_oxygens_on_Hf": 0.9}}, "Si_O_Si_bridges": 42, "oxygens_on_one_Si": 11, "O_O_bonds": 0}, "structure_from_the_learned_potentials": {"cell_angstrom": [10.5, 10.5, 29.0], "elements": "O O O O O O Si O O O O Si O Si O O O O O O Si Si O O O Si O O Si Si O O Si O O O Si Si O O O Si O Si O Si O O O O O Si Si Si O O Si Si O Si O Si O Si O O O Si O O O Si O O O Hf O O O Hf Hf Hf O O O Hf Hf O O O O O O O O O O O Hf O O Hf O Hf O Hf O O Hf Hf O O Hf O O Hf Hf Hf O O O O O Hf Hf Hf O O O O O O Hf O O O Hf Hf O O Hf Hf O O Sc Sc O O O Sc O Sc O Zr O O O Sc O Sc O Zr O O O", "tags": "100011010110110101000100011010111101001101001011100110001101101100100010121122221211212212122221111112212112212121122112222121111212211211122212111111111111111111111", "positions_angstrom": [[1.148, 6.992, 12.349], [0.661, 9.747, 8.256], [6.392, 0.08, 5.991], [7.056, 6.276, 7.881], [9.568, 1.518, 12.023], [6.738, 4.173, 9.719], [3.548, 4.322, 8.503], [4.17, 1.027, 15.695], [1.014, 5.761, 5.633], [0.584, 0.79, 10.159], [7.152, 1.313, 13.168], [2.032, 4.522, 5.932], [4.377, 7.389, 11.516], [7.041, 9.58, 10.02], [0.21, 8.219, 6.138], [8.775, 2.064, 9.55], [8.786, 9.761, 6.981], [3.686, 5.534, 9.562], [6.623, 9.384, 8.405], [3.448, 2.837, 9.15], [7.683, 5.137, 8.812], [5.918, 1.103, 12.173], [4.848, 4.446, 7.533], [6.923, 8.059, 6.056], [3.56, 4.6, 5.28], [10.187, 6.382, 9.619], [5.51, 5.363, 11.481], [0.083, 6.417, 8.044], [1.574, 10.177, 9.522], [8.781, 2.547, 8.005], [6.808, 8.097, 10.772], [2.859, 5.124, 11.977], [4.159, 10.436, 14.471], [0.595, 10.346, 15.981], [0.452, 0.403, 5.878], [0.568, 4.319, 12.845], [10.4, 6.648, 6.434], [6.131, 1.59, 6.558], [0.709, 5.353, 10.38], [6.608, 6.876, 13.227], [1.228, 3.154, 5.483], [1.254, 5.448, 11.906], [7.602, 1.926, 7.118], [0.953, 1.858, 6.444], [10.172, 7.79, 10.4], [5.069, 4.354, 5.927], [8.682, 5.842, 9.85], [6.106, 0.118, 10.863], [5.571, 2.593, 11.504], [2.431, 1.623, 7.053], [10.278, 2.245, 7.498], [1.293, 3.115, 13.726], [9.504, 0.957, 10.527], [3.51, 1.493, 8.246], [5.62, 2.829, 5.606], [5.017, 1.381, 7.712], [5.988, 7.202, 11.824], [6.415, 3.94, 11.285], [8.871, 6.285, 5.948], [3.959, 5.862, 11.098], [2.381, 3.828, 14.699], [7.275, 6.494, 6.289], [0.163, 9.414, 12.618], [0.69, 8.353, 11.563], [2.263, 4.556, 7.544], [8.531, 4.134, 7.873], [8.569, 10.113, 10.238], [10.399, 9.663, 6.81], [6.222, 5.468, 5.534], [3.064, 0.186, 9.055], [1.864, 9.011, 10.61], [7.186, 9.444, 6.87], [5.885, 9.299, 17.802], [4.001, 10.246, 23.708], [2.337, 0.904, 18.186], [9.389, 8.27, 19.561], [9.237, 2.599, 21.706], [7.497, 7.805, 23.662], [7.503, 10.248, 23.71], [5.748, 3.846, 23.29], [5.683, 2.836, 19.6], [7.5, 1.188, 22.185], [9.149, 6.779, 18.242], [7.547, 1.433, 20.039], [3.998, 2.553, 23.657], [0.285, 0.43, 17.878], [4.003, 6.433, 22.184], [9.25, 0.069, 21.896], [3.112, 3.849, 17.316], [3.997, 4.996, 23.716], [0.745, 9.249, 19.198], [2.243, 2.592, 21.705], [0.503, 4.992, 23.72], [9.245, 7.846, 21.705], [5.752, 0.07, 21.893], [7.481, 3.949, 19.919], [9.045, 4.249, 18.046], [4.914, 9.088, 15.012], [2.145, 2.626, 19.369], [7.504, 9.242, 19.891], [0.574, 4.047, 19.761], [5.752, 9.098, 23.282], [5.746, 2.596, 21.702], [4.094, 5.365, 18.333], [7.498, 4.997, 23.72], [9.288, 2.796, 19.554], [5.774, 6.758, 18.214], [0.493, 2.55, 23.661], [9.247, 3.847, 23.295], [5.804, 8.121, 19.696], [5.752, 5.317, 21.9], [4.012, 1.422, 20.002], [7.5, 6.436, 22.19], [4.005, 6.682, 20.011], [5.737, 1.41, 18.105], [2.254, 9.095, 23.283], [0.504, 6.43, 22.188], [6.928, 5.116, 14.434], [4.117, 6.278, 16.322], [2.259, 7.842, 21.698], [7.492, 2.554, 23.663], [4.007, 7.803, 23.656], [9.251, 5.32, 21.908], [2.353, 7.996, 19.469], [4.0, 1.184, 22.183], [0.255, 5.519, 18.426], [7.409, 6.678, 20.114], [4.076, 9.256, 19.86], [0.379, 1.418, 20.016], [0.508, 7.801, 23.654], [0.388, 4.968, 16.48], [2.251, 5.314, 21.898], [9.251, 9.099, 23.288], [8.307, 3.822, 15.034], [7.012, 6.433, 15.937], [0.501, 10.242, 23.713], [7.442, 5.434, 18.525], [4.121, 0.086, 18.322], [3.869, 3.902, 19.749], [2.248, 0.066, 21.894], [0.499, 1.182, 22.187], [2.249, 3.846, 23.29], [3.089, 8.849, 17.591], [5.752, 7.845, 21.698], [9.843, 3.285, 16.371], [8.602, 2.592, 13.341], [2.147, 6.321, 18.134], [0.515, 6.87, 20.054], [10.496, 2.4, 14.531], [2.179, 5.581, 15.878], [1.916, 1.848, 13.0], [0.829, 0.371, 13.76], [8.886, 1.594, 17.798], [5.503, 7.679, 16.319], [7.523, 4.144, 12.443], [1.525, 7.211, 15.212], [9.116, 9.595, 17.987], [4.013, 3.036, 15.708], [5.821, 4.237, 18.035], [2.012, 8.881, 15.853], [4.702, 0.51, 13.056], [7.454, 0.194, 18.416], [5.372, 4.076, 14.754], [0.627, 2.507, 17.738], [2.617, 9.947, 14.232]]}, "structure_after_r2SCAN": {"cell_angstrom": [10.5, 10.5, 29.0], "elements": "O O O O O O Si O O O O Si O Si O O O O O O Si Si O O O Si O O Si Si O O Si O O O Si Si O O O Si O Si O Si O O O O O Si Si Si O O Si Si O Si O Si O Si O O O Si O O O Si O O O Hf O O O Hf Hf Hf O O O Hf Hf O O O O O O O O O O O Hf O O Hf O Hf O Hf O O Hf Hf O O Hf O O Hf Hf Hf O O O O O Hf Hf Hf O O O O O O Hf O O O Hf Hf O O Hf Hf O O Sc Sc O O O Sc O Sc O Zr O O O Sc O Sc O Zr O O O", "tags": "100011010110110101000100011010111101001101001011100110001101101100100010121122221211212212122221111112212112212121122112222121111212211211122212111111111111111111111", "positions_angstrom": [[1.139, 7.051, 12.265], [0.661, 9.747, 8.256], [6.392, 0.08, 5.991], [7.056, 6.276, 7.881], [9.535, 1.476, 12.035], [6.666, 4.216, 9.661], [3.548, 4.322, 8.503], [3.903, 1.119, 15.512], [1.014, 5.761, 5.633], [0.557, 0.817, 10.134], [7.017, 1.435, 13.031], [2.032, 4.522, 5.932], [4.256, 7.485, 11.448], [6.993, 9.649, 10.011], [0.21, 8.219, 6.138], [8.763, 2.09, 9.559], [8.786, 9.761, 6.981], [3.654, 5.567, 9.524], [6.623, 9.384, 8.405], [3.448, 2.837, 9.15], [7.683, 5.137, 8.812], [5.779, 1.238, 12.043], [4.848, 4.446, 7.533], [6.923, 8.059, 6.056], [3.56, 4.6, 5.28], [10.168, 6.386, 9.6], [5.463, 5.501, 11.425], [0.083, 6.417, 8.044], [1.563, 10.204, 9.516], [8.781, 2.547, 8.005], [6.726, 8.208, 10.822], [2.832, 5.175, 11.945], [3.925, 10.57, 14.241], [0.336, 10.562, 15.684], [0.452, 0.403, 5.878], [0.484, 4.445, 12.785], [10.4, 6.648, 6.434], [6.131, 1.59, 6.558], [0.717, 5.372, 10.321], [6.351, 7.029, 13.292], [1.228, 3.154, 5.483], [1.232, 5.512, 11.848], [7.602, 1.926, 7.118], [0.953, 1.858, 6.444], [10.136, 7.809, 10.335], [5.069, 4.354, 5.927], [8.673, 5.824, 9.863], [6.045, 0.248, 10.748], [5.434, 2.736, 11.408], [2.431, 1.623, 7.053], [10.278, 2.245, 7.498], [1.201, 3.21, 13.626], [9.477, 0.957, 10.519], [3.51, 1.493, 8.246], [5.62, 2.829, 5.606], [5.017, 1.381, 7.712], [5.848, 7.328, 11.832], [6.32, 4.05, 11.218], [8.871, 6.285, 5.948], [3.892, 5.947, 11.05], [2.292, 3.9, 14.595], [7.275, 6.494, 6.289], [-0.012, 9.435, 12.51], [0.621, 8.394, 11.512], [2.263, 4.556, 7.544], [8.531, 4.134, 7.873], [8.532, 10.135, 10.218], [10.399, 9.663, 6.81], [6.222, 5.468, 5.534], [3.064, 0.186, 9.055], [1.828, 9.046, 10.606], [7.186, 9.444, 6.87], [5.648, 9.564, 17.436], [3.736, 10.572, 23.365], [2.077, 1.152, 17.874], [9.081, 8.536, 19.225], [8.972, 2.925, 21.364], [7.232, 8.132, 23.32], [7.238, 10.574, 23.368], [5.483, 4.173, 22.948], [5.45, 3.136, 19.264], [7.235, 1.514, 21.843], [8.917, 7.083, 17.867], [7.256, 1.758, 19.688], [3.733, 2.879, 23.315], [0.03, 0.69, 17.593], [3.738, 6.759, 21.842], [8.985, 0.395, 21.554], [2.835, 4.033, 17.188], [3.732, 5.322, 23.373], [0.471, 9.522, 18.861], [1.978, 2.919, 21.363], [0.238, 5.319, 23.378], [8.98, 8.173, 21.362], [5.487, 0.396, 21.551], [7.218, 4.275, 19.549], [8.82, 4.55, 17.735], [4.762, 9.243, 14.687], [1.923, 2.927, 19.04], [7.22, 9.59, 19.565], [0.334, 4.345, 19.434], [5.488, 9.424, 22.94], [5.481, 2.922, 21.36], [3.829, 5.643, 18.113], [7.233, 5.324, 23.377], [9.035, 3.103, 19.237], [5.463, 7.048, 17.928], [0.228, 2.877, 23.318], [8.982, 4.174, 22.952], [5.538, 8.456, 19.366], [5.487, 5.643, 21.558], [3.773, 1.738, 19.626], [7.235, 6.762, 21.848], [3.731, 7.014, 19.702], [5.464, 1.737, 17.705], [1.989, 9.421, 22.941], [0.239, 6.756, 21.845], [6.733, 5.181, 14.348], [3.929, 6.478, 15.981], [1.994, 8.168, 21.356], [7.228, 2.88, 23.321], [3.742, 8.13, 23.313], [8.986, 5.646, 21.566], [2.095, 8.304, 19.141], [3.735, 1.51, 21.84], [0.01, 5.816, 18.111], [7.202, 7.031, 19.731], [3.816, 9.578, 19.508], [0.104, 1.704, 19.692], [0.243, 8.127, 23.312], [0.204, 5.182, 16.196], [1.986, 5.641, 21.555], [8.986, 9.425, 22.946], [8.078, 3.854, 14.864], [6.854, 6.42, 15.91], [0.236, 10.568, 23.371], [7.19, 5.753, 18.123], [3.864, 0.369, 17.933], [3.67, 4.244, 19.539], [1.983, 0.393, 21.552], [0.234, 1.509, 21.845], [1.984, 4.172, 22.948], [2.836, 9.089, 17.266], [5.488, 8.171, 21.356], [9.654, 3.513, 16.142], [8.483, 2.695, 13.223], [1.921, 6.587, 17.811], [0.248, 7.172, 19.715], [10.36, 2.55, 14.376], [1.991, 5.768, 15.608], [1.776, 1.97, 12.835], [0.583, 0.529, 13.536], [8.646, 1.884, 17.482], [5.322, 7.838, 16.002], [7.444, 4.266, 12.341], [1.281, 7.368, 14.954], [8.839, 9.881, 17.672], [3.898, 3.157, 15.69], [5.527, 4.515, 17.686], [1.703, 9.054, 15.596], [4.513, 0.692, 12.866], [7.191, 0.501, 18.066], [5.179, 4.142, 14.578], [0.399, 2.755, 17.469], [2.404, 10.063, 13.981]]}, "run_times": ["melt and quench of 2 cells with the learned potential PET-MAD, 64 runs (165 atoms): 1,986 to 4,777 s each on 4 vCPUs (AMD EPYC, Intel Xeon).", "r²SCAN relaxation, 128 runs (165 atoms): 116 to 967 s each on 16 vCPUs (AMD EPYC, Intel Xeon).", "HSE06 single point, 4 runs (165 atoms): 430 to 681 s each on 16 vCPUs (AMD EPYC)."]}